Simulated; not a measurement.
{"formula": "SrSO4", "space_group": "Pnma", "property": "relaxed structure and ground state", "method": {"name": "r²SCAN", "program": "dft", "in_general": "The crystal is relaxed with density functional theory in a plane-wave PAW code, using r²SCAN, a meta-GGA functional, with spin. DFT starts from a learned potential's guess (PET-MAD or PET-OMat) where that lies near the starting structure, and from the starting structure too where the guess goes far. A few collinear magnetic orders are tried wherever a moment survives, and the relaxation keeps the starting symmetry unless such an order lowers it. All this is at 0 K, for perfectly ordered crystals, without zero-point energy, spin–orbit coupling, a Hubbard U or long-range dispersion forces."}, "values": {"volume_Å3_per_atom": 12.84, "density_g_per_cm3": 3.96, "formation_energy_eV_per_atom": -2.422, "cohesive_energy_eV_per_atom": 5.11, "band_gap_eV": 6.98, "least_direct_gap_eV": 7.05, "magnetic_order": "none"}, "structure": {"cell": {"a": 8.361, "b": 5.353, "c": 6.884}, "sites": [["Sr", "4c", 0.1838, 0.25, 0.1572], ["S", "4c", 0.0629, 0.25, 0.6842], ["O", "4c", 0.1952, 0.25, 0.5421], ["O", "4c", 0.4057, 0.25, 0.9095], ["O", "8d", 0.0781, 0.0249, 0.8104]], "relaxed_in": "r²SCAN", "starting_structure": "a measured one from the Crystallography Open Database", "before_relaxation": {"space_group": "Pnma", "cell": {"a": 8.355, "b": 5.346, "c": 6.867}, "sites": [["Sr", "4c", 0.1839, 0.25, 0.1582], ["S", "4c", 0.062, 0.25, 0.685], ["O", "4c", 0.1929, 0.25, 0.5418], ["O", "4c", 0.4048, 0.25, 0.9077], ["O", "8d", 0.0778, 0.0256, 0.8107]]}}, "measured": ["Measured at an unlisted temperature: a = 8.355 Å, b = 5.346 Å and c = 6.867 Å (Jacobsen et al., The Canadian Mineralogist 36, 1053, 1998; COD 9004483). The relaxed volume is 0.5% larger. In the measured cell, the relaxed fractional coordinates put every atom within 0.02 Å of its measured place."], "notes_on_the_results": {"notes": ["Relaxed SrSO₄: space group Pnma, 24 atoms in the primitive cell, 12.84 Å³ per atom, 3.96 g/cm³", "Neighbours: Sr has 10 O at 2.52 to 2.97 Å [2 more O at 3.28 Å]. S has 4 O (1 at 1.46, 1 at 1.48 and 2 at 1.49 Å). O1 has 1 S at 1.48 Å and 3 Sr (1 at 2.65 and 2 at 2.97 Å). O2 has 1 S at 1.46 Å and 1 Sr at 2.52 Å. O3 has 1 S at 1.49 Å and 3 Sr (1 at 2.65, 1 at 2.69 and 1 at 2.82 Å).", "Formation energy: −2.422 eV per atom, from fcc Sr (space group Fm-3m, ferromagnetic in r²SCAN, unlike the real metal; the moments lower it by about 8 meV per atom), orthorhombic S₈ (space group Fddd) and O₂ molecules.", "Magnetism: no moments survive from a start with parallel spins.", "Band gap (r²SCAN): 6.98 eV, indirect, from a point near k = (0, 0, 0.3) to Γ. At their nearest, the two edges' k-points lie 0.27 Å⁻¹ apart. The least direct gap is 7.05 eV, at Γ. Here k is in the reciprocal axes of the conventional cell."]}, "run_times": {"this_calculation": ["r²SCAN single point, 2 runs (24 atoms): 14 s (120 k-points) and 89 s (36 k-points, spin-polarised) on 4 vCPUs (Intel Xeon).", "r²SCAN relaxation (24 atoms, 36 k-points, 7 steps): 57 s on 16 vCPUs (Intel Xeon).", "r²SCAN single point with band energies (24 atoms, 36 k-points, bands at 73 k-points): 19 s on 16 vCPUs (Intel Xeon).", "r²SCAN single point with band energies (24 atoms, 36 k-points, bands at 21 k-points): 16 s on 4 vCPUs (Intel Xeon).", "Together these used 28 vCPU-minutes."]}}